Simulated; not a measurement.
{"step": "N2H4* → NH2NH* + H*", "covered_by": "(EtCp)*, 3 in the cell, or 1.7 a nm²", "abbreviations": {"EtCp": "ethylcyclopentadienyl, C7H9"}, "face": "Rh(211)", "about": "Part of a network of reactions for the thermal atomic layer deposition of Rh on itself. The slab was cut from the crystal at rev-vdW-DF2's lattice (a = 3.811 Å), and is 8.4 Å thick, with its lowest 50% of atoms held. It has (111) terraces three atoms wide, between (100) steps. In rev-vdW-DF2's tests of this slab with Cl, CO and an adatom, a finer k-mesh than the energies' moved an energy of adsorption by up to 0.02 eV (1.3%), a wider cell (where the site was the same) by 0.006 eV (0.4%), and more held layers by 0.03 eV (1.7%), where the percentages are of those energies' mean size. The clean slab has no moment in rev-vdW-DF2, but r²SCAN+rVV10 has a magnetic state that is 2 meV an atom lower, which isn't used.", "method": "Plane-wave PAW DFT in our DFT code. rev-vdW-DF2 made the structures and vibrations, from starts that learned potentials proposed, and r²SCAN+rVV10, optB88-vdW and RPBE are single points on those structures. optB88-vdW is close kin to rev-vdW-DF2, so their agreement shows little. RPBE has no dispersion, so it binds large fragments too weakly, to the slab and to each other. A star marks what is adsorbed. Energies are electronic, with no zero-point energy unless they say so. PET-MAD ran with D3 dispersion. The slab is Rh120, with its lowest 60 atoms held, in a cell of 1.78 nm² by 27.5 Å, with a dipole correction. Its k-mesh is 2×2 shifted for structures and 2×2 shifted for energies, which are extrapolated from a Gaussian smearing of 0.2 eV. Each energy had a search for lower electronic states. rev-vdW-DF2's also tested for a magnet, and the other methods have spin only where it found one. In a bond or a structure the slab's atoms are marked (s) and the layer's (l), and z is from the slab's highest atom under the layer alone. Atoms count as bonded within 1.22 times the sum of their covalent radii plus 0.1 Å, and hollows of different stacking aren't told apart. Wavenumbers are with the slab held still, so by the reduced mass the stretch of a bond to one of its atoms is too low, by up to about half where that atom is much the lighter. The layer is held still too, so the stretch of a heavy atom's bond to one of its light atoms can be several times too low. The layer's copies are spectators, and whatever the equation names is added to them. Every structure has that same count, which stay whole on the slab but are arranged anew, and its energy is taken against the layer alone, as its own search arranged it, which needn't be the lowest way. What is added can squeeze the spectators into the rest of a small cell, which can cost more than on a wide face at this coverage. Only a metal atom that is added, bare or in a complex, may bond to spectators, and not if one of its ligands is their like. Any other bond to one counts as another species, and so as another step. Whether such a layer would form, or last at a process's temperature, isn't tested here. Each reactant and product is at its lowest found, in a cell of its own with the whole layer.", "the_layer_alone_in_rev-vdW-DF2": {"copies_by_their_bonds": {"C to 1 Rh (×5)": 3}}, "search": "The learned potential PET-MAD began 18 scans and 40 guesses with the bonds half made, tried tops in 64 further arrangements of the spectators, and refined the lowest. DFT tried 3 of its lowest paths, and a lower one may exist. Moves between sites, of the spectators too, are taken to be faster than the step.", "known_errors": ["Against 15 barriers of small molecules on Ru, Rh, Ir and NiAl, derived from measurements (three are those of functionals that match molecular beams, one of them RPBE), the mean absolute error was 0.41 eV (46% of the mean size) in rev-vdW-DF2, 0.50 (55%) in r²SCAN+rVV10, 0.35 (39%) in optB88-vdW and 0.16 (18%) in RPBE. On average rev-vdW-DF2 put the 7 from the gas 0.56 eV (77%) too low, the 5 splittings on the surface 0.29 eV (31%) too low and the 3 recombinations 0.28 eV (22%) too high. In rev-vdW-DF2, 29 differences between them of over 0.2 eV (0.87 on average) were 58% off, and 86% had the right sign. So rev-vdW-DF2 missed our pass mark (0.2 eV and 25%, with differences under 50% off and 85% right in sign). RPBE met it. Trends between faces are barely tested. No measured case had a halogen, a precursor or a large ligand, or was on Mo or a silicide.", "That check is of clean faces. Among spectators only two values were checked, water's binding among O on Ru and CO's barrier to burning among O on Rh (with 0.44 of a layer, against the measured 0.5), and the mean absolute error was 0.18 eV (20% of the mean size) in rev-vdW-DF2, 0.33 (37%) in r²SCAN+rVV10, 0.18 (21%) in optB88-vdW and 0.27 (30%) in RPBE. These are too few for a pass.", "A lower arrangement may exist. A fragment that is no step's reactant has seldom had such a start.", "Of 161 random states and tops on covered faces, a search twice as long from another seed found one lower by over 0.1 eV for 29 (18%), by 1.12 eV at most, and only a higher one for 25. It found one for 1 of the 2 that had none.", "In 14 random cases with no spin in the narrower cells, VASP's r²SCAN+rVV10 gave the saddles' heights over their two ends within 0.008 eV of this program's on average (1.0% of their mean size), and 0.04 eV at worst."], "outcome": "The top is a saddle that was converged on DFT's forces, with a negative curvature along its mode. DFT relaxations from its two sides gave the structures before and after it. Those could stop at 0.05 eV/Å, so either may be a shelf and no true minimum.", "top_above_the_reactants_eV": {"covered": {"rev-vdW-DF2": 0.66, "r²SCAN+rVV10": 0.7, "optB88-vdW": 0.71, "RPBE": 0.82, "range": "0.16 eV, 22% of their mean size (0.05 eV without RPBE)"}, "clean": {"rev-vdW-DF2": 0.73, "r²SCAN+rVV10": 0.77, "optB88-vdW": 0.77, "RPBE": 0.85}}, "top_above_the_free_molecule_eV": {"covered": {"rev-vdW-DF2": -0.79, "r²SCAN+rVV10": -0.94, "optB88-vdW": -0.74, "RPBE": 0.24, "range": "1.18 eV, 174% of their mean size (0.20 eV without RPBE)", "signs": "differ, but only by RPBE's"}, "clean": {"rev-vdW-DF2": -1.06, "r²SCAN+rVV10": -1.2, "optB88-vdW": -0.98, "RPBE": -0.08}}, "top_above_the_products_eV": {"covered": {"rev-vdW-DF2": 1.04, "r²SCAN+rVV10": 1.13, "optB88-vdW": 1.07, "RPBE": 1.19, "range": "0.15 eV, 14% of their mean size (0.09 eV without RPBE)"}, "clean": {"rev-vdW-DF2": 1.1, "r²SCAN+rVV10": 1.23, "optB88-vdW": 1.11, "RPBE": 1.07}}, "reaction_energy_eV": {"covered": {"rev-vdW-DF2": -0.38, "r²SCAN+rVV10": -0.43, "optB88-vdW": -0.36, "RPBE": -0.37, "range": "0.07 eV, 18% of their mean size (0.07 eV without RPBE)", "signs": "agree"}, "clean": {"rev-vdW-DF2": -0.37, "r²SCAN+rVV10": -0.46, "optB88-vdW": -0.33, "RPBE": -0.22}}, "rise_of_the_top_from_the_clean_face_eV": {"rev-vdW-DF2": 0.26, "r²SCAN+rVV10": 0.26, "optB88-vdW": 0.25, "RPBE": 0.32, "range": "0.07 eV, 26% of their mean size (0.01 eV without RPBE)", "signs": "agree"}, "rates": {"about": "By transition-state theory, at kT/h over the highest in free energy of the top and the two sides, with no tunnelling, diffusion or count of equivalent paths. Where two fragments meet, a constant is per site, and is to be multiplied by both coverages. The adsorbate's atoms vibrate harmonically on a rigid slab, with imaginary modes and those under 50 cm⁻¹ raised to that, which understates the entropy of what is loosely bound. They leave out the layer's own vibrations and the entropy of its arrangements.", "°C": [200, 300, 400], "forward": {"rev-vdW-DF2_zero_point_change_to_the_top_eV": -0.25, "rev-vdW-DF2_prefactor_over_the_top_at_300_°C_per_s": "5.8e+12", "log10_rate_constant_per_s": {"rev-vdW-DF2": [8.2, 9.1, 9.7], "r²SCAN+rVV10": [7.9, 8.8, 9.5], "optB88-vdW": [7.7, 8.7, 9.4], "RPBE": [6.6, 7.7, 8.6], "range": [1.6, 1.4, 1.1], "range_without_RPBE": [0.5, 0.4, 0.3]}}, "backward": {"rev-vdW-DF2_zero_point_change_to_the_top_eV": -0.08, "rev-vdW-DF2_prefactor_over_the_top_at_300_°C_per_s": "5.9e+12", "log10_rate_constant_per_s": {"rev-vdW-DF2": [2.5, 4.3, 5.6], "r²SCAN+rVV10": [1.5, 3.5, 5.0], "optB88-vdW": [2.1, 4.0, 5.4], "RPBE": [0.9, 3.0, 4.5], "range": [1.6, 1.3, 1.1], "range_without_RPBE": [1.0, 0.8, 0.6]}}, "from_the_gas": {"about": "Of an ideal gas that is trapped at every collision, and then either leaves or takes this step, on 15 sites a nm². It assumes a free way to where the path begins, which may be a ready hole in the layer, so the real chance may be orders of magnitude lower.", "collisions_per_site_and_s_at_10_Pa": [14000.0, 13000.0, 12000.0], "log10_chance_per_collision_if_the_way_in_is_free": {"rev-vdW-DF2": [0.0, 0.0, 0.0], "r²SCAN+rVV10": [0.0, 0.0, 0.0], "optB88-vdW": [0.0, 0.0, 0.0], "RPBE": [-4.9, -4.6, -4.4], "range": [4.9, 4.6, 4.4], "range_without_RPBE": [0.0, 0.0, 0.0]}}}, "in_rev-vdW-DF2": {"apart": {"N2H4*": "N to 1 Rh (×2)", "H*": "H to 2 Rh", "NH2NH*": "N to 2 Rh"}, "along_the_path": {"before": {"eV_against_the_top_on_the_structures_mesh": -0.67, "parting_N4–H6_Å": 1.04, "bonded": "N to 1 Rh (×2)"}, "top": {"eV_against_the_top_on_the_structures_mesh": 0.0, "parting_N4–H6_Å": 1.58, "bonded": "N to 1 Rh (×2); H to 1 Rh"}, "after": {"eV_against_the_top_on_the_structures_mesh": -0.74, "parting_N4–H6_Å": 3.64, "bonded": "N to 1 Rh (×2); H to 3 Rh"}}, "at_the_top": {"bonds_to_the_slab_Å": {"N1–Rh(s)": [2.13], "N4–Rh(s)": [2.04], "H6–Rh(s)": [1.74]}, "own_bonds_Å": {"N1–H2": 1.03, "N1–H3": 1.03, "N1–N4": 1.44, "N4–H5": 1.03}, "bader_charge_e": -0.06, "bader_charges_e": {"N1": -0.66, "H2": 0.38, "H3": 0.39, "N4": -0.63, "H5": 0.35, "H6": 0.12}, "work_function_eV": {"the_layer_alone": 3.95, "with_it": 3.63}, "wavenumbers_cm-1": "917i 98 175 188 356 390 469 523 704 874 991 1026 1170 1276 1529 3251 3318 3369", "to_the_nearest_spectators_Å": ["H3–H(l) 2.08", "H5–H(l) 2.92", "H5–H(l) 3.49"], "structure_Å": "N1 0.00 0.00 1.61; H2 -0.40 -0.29 2.50; H3 0.99 -0.27 1.55; N4 -0.15 1.41 1.38; H5 -0.08 1.95 2.24; H6 0.87 1.78 0.23; Rh(s) -1.04 -0.91 -0.02; Rh(s) -1.60 1.73 -0.02; Rh(s) 0.57 2.20 -1.43; H(l) 2.69 -1.43 1.91; H(l) -1.36 4.55 2.62; H(l) 0.96 5.22 1.59"}}, "notes": ["Some of the clean face's values are from a cell of another width."], "doubts": ["The barrier to getting through the layer from the gas has no estimate here, and may be what limits this step."], "run_times": ["a search for a fragment's layers with the learned potential PET-MAD (280 atoms): 9,642 s on 16 vCPUs (AMD EPYC).", "anneals by molecular dynamics, and relaxations with a learned potential, and not DFT (168 atoms): 119 s on one shared H100.", "relaxations with a learned potential, and not DFT (168 atoms): 2 s on one shared H100.", "rev-vdW-DF2 relaxation of a slab in our DFT code, 4 runs (168 atoms): 383 to 603 s each on 16 vCPUs (AMD EPYC).", "rev-vdW-DF2 single point on a slab in our DFT code, with a search for lower electronic states, 4 runs (168 to 174 atoms): 371 to 1,055 s each on 16 vCPUs (AMD EPYC, Intel Xeon).", "a search for a fragment's poses with the learned potential PET-MAD (126 atoms): 381 s on 16 vCPUs (AMD EPYC).", "a search for a step's saddles with the learned potential PET-MAD, 2 runs (126 to 174 atoms): 1,233 to 1,580 s each on 16 vCPUs (AMD EPYC, Intel Xeon).", "a search for a fragment's poses among spectators with the learned potential PET-MAD (174 atoms): 853 s on 16 vCPUs (Intel Xeon).", "rev-vdW-DF2 search for a saddle and its ends in our DFT code, with the learned potential PET-MAD choosing the steps (174 atoms): 2,891 s on 16 vCPUs (AMD EPYC).", "r²SCAN+rVV10 single point on a slab in our DFT code, with a search for lower electronic states, 2 runs (168 to 174 atoms): 346 to 551 s each on 16 vCPUs (AMD EPYC, Intel Xeon).", "optB88-vdW single point on a slab in our DFT code, with a search for lower electronic states, 2 runs (168 to 174 atoms): 113 to 160 s each on 16 vCPUs (AMD EPYC).", "RPBE single point on a slab in our DFT code, with a search for lower electronic states, 2 runs (168 to 174 atoms): 88 to 89 s each on 16 vCPUs (AMD EPYC).", "rev-vdW-DF2 force constants of an adsorbate by finite differences in our DFT code (174 atoms): 2,776 s on 16 vCPUs (AMD EPYC)."]}